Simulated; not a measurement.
{"formula": "RbNaCN2", "space_group": "P2/c", "property": "relaxed structure and formation energy", "method": {"name": "r²SCAN", "program": "dft", "known_error": "On compounds other than oxides and halides in our tests, it missed measured formation enthalpies by 0.06 eV per atom and volumes by 1.6% on average. Its competing phases and elements may have used any of our builds. Put on one zero, their energies agreed within 0.13 meV per atom in nine of ten, but about one magnetic run in fifty ended in another state."}, "notes": ["A learned potential took the relaxation's first steps, and DFT finished it. No distortion of lower symmetry was looked for, except any that an order of spins or orbitals brings, so the crystal may be unstable against one.", "The hull is built from a list of measured and predicted phases of these elements, in the same method. Most of those were relaxed by a learned potential and then loosely by DFT, which in a few left the potential's cell as it was.", "The formation energy is relative to bcc Rb, bcc Na, graphite and N₂ molecules.", "Our list of phases has no other structure of this formula, so none was compared.", "The gap in r²SCAN is typically 20 to 30% too narrow, by our tests."], "structure": {"cell": {"a": 6.137, "b": 4.114, "c": 7.037, "beta": 103.52}, "sites": [["Rb", "2e", 0, 0.2252, 0.25], ["Na", "2f", 0.5, 0.9558, 0.25], ["C", "2b", 0.5, 0.5, 0], ["N", "4g", 0.3307, 0.331, 0.9896]], "relaxed_in": "r²SCAN", "before_relaxation": {"source": "a calculated one from the Alexandria database", "space_group": "P2/c", "cell": {"a": 6.128, "b": 4.33, "c": 7.096, "beta": 102.64}, "sites": [["Rb", "2e", 0, 0.2648, 0.25], ["Na", "2f", 0.5, 0.9642, 0.25], ["C", "2b", 0.5, 0.5, 0], ["N", "4g", 0.3358, 0.3241, 0.9863]]}}, "values": {"formation_energy_eV_per_atom": -0.522, "energy_above_hull_meV_per_atom": 49, "cohesive_energy_eV_per_atom": 4.33, "band_gap_eV": 3.47, "gap_is_direct": false, "least_direct_gap_eV": 3.72, "density_g_per_cm3": 2.85, "volume_Å3_per_atom": 17.28, "magnetic_order": "none", "dimensions_of_bonding": 3, "is_polar": false, "nearest_neighbours_Å": {"C–N": 1.24, "Na–N": 2.44, "Rb–N": 2.95}, "neighbours": {"Rb": "6 N (2 at 2.95, 2 at 3.07 and 2 at 3.26 Å) and 2 Na at 3.26 Å [RbN₆ octahedron, uneven bonds, angles 78 to 103°]", "Na": "4 N (2 at 2.44 and 2 at 2.48 Å) and 4 C (2 at 2.57 and 2 at 2.85 Å) [2 more N at 3.19 Å]", "C": "2 N at 1.24 Å (180° apart) and 4 Na (2 at 2.57 and 2 at 2.85 Å)", "N": "1 C at 1.24 Å, 2 Na at 2.44 and 2.48 Å and 3 Rb (1 at 2.95, 1 at 3.07 and 1 at 3.26 Å)"}, "shortest_distances_of_other_pairs_Å": {"Rb–C": 3.36, "Na–Na": 3.54, "Rb–Rb": 3.98}, "lowest_mixture_of_other_formulas": [{"formula": "Na2CN2", "space_group": "C2/m", "share_of_atoms": 0.5, "formation_energy_eV_per_atom": -0.58, "structure_is_from": "the Materials Project"}, {"formula": "Rb2CN2", "space_group": "C2/m", "share_of_atoms": 0.5, "formation_energy_eV_per_atom": -0.561, "structure_is_from": "the Materials Project"}], "energy_above_that_mixture_meV_per_atom": 49}, "notes_on_the_results": {"notes": ["Through its 4 N, Na shares edges with 2 Na. That count leaves out Rb and C.", "No moments survive from a start with parallel spins.", "The band gap is indirect, from the zone-boundary point k = (0.5, 0.5, 0) to Γ. The least direct gap lies at Γ. Here k is in the reciprocal axes of the conventional cell."]}, "run_times": {"relaxation_and_ground_state": ["The learned potential PET-MAD, first guess at the structure, which DFT may not use (10 atoms): 14 s on 4 vCPUs (AMD EPYC).", "r²SCAN single point, 2 runs (10 atoms): 11 s (240 k-points) and 18 s (54 k-points, spin-polarised) on 4 vCPUs (Intel Xeon).", "r²SCAN relaxation (10 atoms, 54 k-points, 7 steps): 26 s on 4 vCPUs (Intel Xeon).", "r²SCAN single point with band energies (10 atoms, 54 k-points, bands at 121 k-points): 10 s on 16 vCPUs (Intel Xeon).", "r²SCAN single point with band energies, 2 runs (10 atoms, 54 k-points): 5 s (bands at 10 k-points) and 15 s (bands at 20 k-points) on 4 vCPUs (Intel Xeon).", "Together these used 8.6 vCPU-minutes."]}}